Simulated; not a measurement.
{"formula": "Y4MnS7", "space_group": "Cm", "property": "phonon spectrum", "method": {"name": "harmonic phonons by finite displacements in r²SCAN", "program": "Our DFT code for the forces and phonopy 4.13 for the interpolation, with our own scripts for the force constants and sums", "known_error": "In our tests of r²SCAN, 11 of 136 crystals with a measured structure had an imaginary mode, and in 7 crystals whose lowest mode was at 20i to 73i cm⁻¹, VASP's lay within 9 cm⁻¹ of it."}, "notes": ["The force constants are from frozen waves at 12 distinct wavevectors, on a superlattice that is at least 13 Å across.", "Its magnetic state has less symmetry than its space group, as has any distortion that comes with it, which can split modes, and where it makes two kinds of one named point, the softer is listed.", "The LO–TO splitting is from Born charges and ε∞ found by perturbation theory in our DFT code with PBEsol+U, on the crystal as relaxed in PBEsol+U, with a U of 3.9 eV on Mn, so the longitudinal modes and the highest frequency are less sure than the rest.", "The optical frequencies at Γ are without the shift of the longitudinal modes.", "The zone's boundary is listed only where a wave doubles the cell.", "The dispersion's lines are in the reciprocal axes of the conventional cell, and run from Γ up to the wave that doubles the primitive cell. A point with * is interpolated, which is least sure for the lowest branches, and can make a real mode imaginary. At ζ = 0 the longitudinal modes have their shift for that direction. The moments make some equivalent directions unlike. Each line is only one of those, and its indices don't say which.", "A negative frequency is an imaginary one.", "Wavevectors q are in the reciprocal axes of the conventional cell.", "The remaining notes are on the crystal's structure and ground state.", "r²SCAN can choose the wrong magnetic order, or give one to a crystal that really has none."], "caution": "Some of these results are doubtful; see the notes after them.", "structure": {"cell": {"a": 12.553, "b": 3.806, "c": 11.473, "beta": 105.22}, "sites": [["Y", "2a", 0, 0, 0], ["Y", "2a", 0.1179, 0, 0.4387], ["Y", "2a", 0.3073, 0, 0.2023], ["Y", "2a", 0.6929, 0, 0.7967], ["Mn", "2a", 0.8893, 0, 0.5846], ["S", "2a", 0.0368, 0, 0.7822], ["S", "2a", 0.2724, 0, 0.6525], ["S", "2a", 0.3393, 0, 0.9534], ["S", "2a", 0.5041, 0, 0.5167], ["S", "2a", 0.6602, 0, 0.0578], ["S", "2a", 0.7483, 0, 0.3667], ["S", "2a", 0.9642, 0, 0.2216]], "relaxed_in": "r²SCAN", "starting_structure": "a calculated one from the Materials Project"}, "values": {"has_imaginary_modes": true, "most_imaginary_frequency_cm-1": -11, "most_imaginary_at": "q = (1, 0, 0)", "highest_frequency_cm-1": 344, "optical_frequencies_at_gamma_cm-1": [30, 60, 82, 92, 93, 99, 105, 120, 132, 134, 151, 157, 161, 168, 187, 197, 202, 205, 209, 214, 221, 226, 242, 250, 251, 256, 271, 274, 291, 307, 316, 322, 332], "highest_longitudinal_frequency_at_gamma_cm-1": 341, "frequencies_at_zone_boundary_cm-1": {"q = (1, 0, 0)": [-11, 67, 70, 72, 76, 82, 83, 87, 88, 89, 107, 127, 145, 150, 158, 165, 170, 185, 189, 202, 212, 213, 216, 228, 229, 244, 246, 249, 252, 272, 290, 307, 310, 327, 334, 344], "q = (0, 0, 1/2)": [33, 37, 40, 43, 76, 79, 87, 91, 94, 99, 108, 131, 142, 150, 160, 162, 179, 188, 196, 204, 209, 210, 213, 227, 228, 249, 251, 255, 268, 271, 277, 305, 315, 317, 336, 343], "q = (1/2, 1/2, 1/2)": [36, 83, 93, 96, 98, 104, 105, 114, 118, 120, 130, 139, 145, 168, 174, 178, 186, 196, 201, 204, 229, 233, 241, 247, 250, 255, 264, 269, 270, 274, 280, 282, 290, 293, 321, 327], "q = (1/2, 1/2, 0)": [40, 85, 92, 97, 99, 102, 107, 114, 117, 126, 129, 131, 147, 168, 176, 179, 184, 191, 202, 208, 228, 233, 242, 246, 253, 256, 261, 263, 271, 275, 278, 284, 287, 307, 314, 327], "q = (1, 0, 1/2)": [49, 65, 68, 69, 76, 78, 79, 85, 86, 93, 94, 133, 147, 150, 158, 169, 173, 185, 187, 202, 208, 213, 215, 229, 230, 245, 245, 248, 263, 268, 275, 312, 320, 329, 331, 341]}, "dispersion_cm-1": {"(ζ, 0, 0)": {"ζ = 0": [0, 0, 0, 42, 60, 82, 92, 93, 99, 113, 120, 132, 134, 151, 160, 161, 172, 188, 197, 205, 209, 210, 214, 226, 228, 250, 250, 251, 270, 271, 291, 305, 310, 318, 332, 340], "ζ = 1/2*": [35, 41, 55, 65, 68, 77, 80, 86, 93, 98, 107, 128, 142, 157, 160, 167, 175, 182, 193, 203, 210, 211, 215, 228, 229, 245, 248, 249, 261, 271, 290, 304, 312, 324, 333, 342], "ζ = 1": [-11, 67, 70, 72, 76, 82, 83, 87, 88, 89, 107, 127, 145, 150, 158, 165, 170, 185, 189, 202, 212, 213, 216, 228, 229, 244, 246, 249, 252, 272, 290, 307, 310, 327, 334, 344]}, "(0, ζ, 0)": {"ζ = 0": [0, 0, 0, 30, 60, 82, 92, 94, 99, 105, 120, 132, 134, 151, 157, 168, 168, 187, 197, 202, 205, 214, 221, 222, 242, 247, 251, 256, 271, 274, 291, 307, 316, 322, 328, 332], "ζ = 1/2*": [39, 85, 94, 96, 100, 103, 111, 115, 118, 120, 123, 135, 146, 162, 176, 182, 186, 198, 200, 204, 227, 238, 241, 246, 251, 256, 262, 264, 270, 276, 279, 283, 285, 306, 315, 327], "ζ = 1": [-11, 67, 70, 72, 76, 82, 83, 87, 88, 89, 107, 127, 145, 150, 158, 165, 170, 185, 189, 202, 212, 213, 216, 228, 229, 244, 246, 249, 252, 272, 290, 307, 310, 327, 334, 344]}, "(0, 0, ζ)": {"ζ = 0": [0, 0, 0, 48, 60, 82, 92, 93, 99, 107, 120, 133, 135, 152, 161, 164, 178, 188, 201, 202, 205, 209, 214, 223, 226, 250, 251, 255, 267, 273, 276, 303, 315, 317, 332, 338], "ζ = 1/4*": [20, 20, 40, 48, 53, 84, 89, 92, 99, 107, 113, 126, 142, 152, 161, 162, 178, 187, 199, 204, 206, 209, 214, 225, 227, 250, 251, 255, 268, 272, 276, 304, 315, 317, 334, 340], "ζ = 1/2": [33, 37, 40, 43, 76, 79, 87, 91, 94, 99, 108, 131, 142, 150, 160, 162, 179, 188, 196, 204, 209, 210, 213, 227, 228, 249, 251, 255, 268, 271, 277, 305, 315, 317, 336, 343]}}, "density_of_states": {"bin_width_cm-1": 20, "percent_of_modes": [0, 2, 2, 4, 10, 8, 7, 6, 7, 6, 6, 7, 9, 10, 5, 5, 5, 0], "percent_imaginary": "<0.1"}, "mean_frequency_cm-1": null, "zero_point_energy_meV_per_atom": null, "vibrational_entropy_J_per_K_mol_atoms": null, "isochoric_heat_capacity_J_per_K_mol_atoms": null}, "ground_state": {"method": "r²SCAN", "program": "our DFT code", "energy_above_hull_meV_per_atom": 34, "magnetic_order": "antiferromagnetic"}, "notes_on_the_results": {"notes": ["There are imaginary modes at 1 of the 12 wavevectors that were calculated. The lowest calculated mode is 11i cm⁻¹ at the zone-boundary point q = (1, 0, 0). It has 54% of its kinetic energy on Y and 46% on S. S moves furthest. So the crystal would probably distort at 0 K, unless zero-point motion prevents it. Heat can make such a structure stable, which harmonic phonons can't show.", "The sums over the modes don't count as values, since they need every mode to be real. With every imaginary mode taken as a real one of the same size, the sums over the zone give a mean frequency of 190 cm⁻¹, a zero-point energy of 35.3 meV per atom, and at 298 K an entropy of 31.2 and a heat capacity of 23.0 J/(K·mol of atoms).", "The forces are those of its calculated antiferromagnetic order at 0 K.", "The remaining notes are on the crystal's structure and ground state.", "Without a U, the gap in r²SCAN of a compound with moments on an open d shell can be several times too narrow."]}, "run_times": {"this_property": ["Our DFT code, r²SCAN single point, 469 runs (spin-polarised): from 38 s (24 atoms, 64 k-points) to 5.3 min (48 atoms, 32 k-points) on 16 vCPUs (Intel Xeon), summing to 16 h.", "Our DFT code, PBEsol+U single point, 2 runs (24 atoms, spin-polarised): 22 s (18 k-points) and 4.8 min (96 k-points) on 4 vCPUs.", "Our DFT code, PBEsol+U single point (24 atoms, 90 k-points, spin-polarised): 4 s on one H100 GPU.", "Our DFT code, PBEsol+U relaxation (24 atoms, 48 k-points, spin-polarised, 7 steps): 7.7 min on 4 vCPUs (Intel Xeon Platinum 8259CL).", "Our DFT code, PBEsol+U single point with band energies (24 atoms, 90 k-points, bands at 132 k-points, spin-polarised): 2.2 min on 16 vCPUs (Intel Xeon Platinum 8375C).", "Our DFT code, PBEsol+U single point with band energies (24 atoms, 90 k-points, bands at 14 k-points, spin-polarised): 4 s on one H100 GPU.", "Our DFT code, PBEsol+U single point with band energies (24 atoms, 90 k-points, bands at 15 k-points, spin-polarised): 4.0 min on 4 vCPUs (Intel Xeon Platinum 8488C).", "Our DFT code, PBEsol+U DFPT permittivity and Born charges with their ground state (24 atoms, 60 k-points, further k-points of its own for the field's response, spin-polarised): 4.5 min on 16 vCPUs (Intel Xeon 6975P-C).", "phonopy, phonon spectrum and thermal properties from given force constants (12 atoms): 6 s on 4 vCPUs (AMD EPYC).", "phonopy, phonon density of states from given force constants (12 atoms): 3 s on 4 vCPUs (AMD EPYC).", "phonopy, phonon dispersion from given force constants (12 atoms): 3 s on 4 vCPUs (AMD EPYC).", "Together these used 251 vCPU-hours and 8 s of an H100."]}}